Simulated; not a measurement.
{"formula": "LaZnSbO", "space_group": "P4/nmm", "property": "point defect", "of": {"defect": "Ho on La's site"}, "method": {"name": "r²SCAN supercell at one k-point, searched from several starting structures in PBEsol, relaxed in VASP, given its energies by single points in our DFT code, corrected for its size, and set against HSE06's band edges, with the 4f electrons of Ho held in the core, as many as Ho³⁺ has", "program": "VASP 6.6.1 for the supercells' structures, with our DFT code for their energies, our DFT code for the band edges and the permittivity, and pydefect 0.10.1 for the correction", "known_error": "This sort of defect wasn't checked systematically, but donors' levels deeper than 0.1 eV were 0.4 eV from measured ones on average, and anion vacancies' 0.6 eV; any level at which the 4f shell of Ho gains or loses an electron is missing, and so is any charge that needs one; formation energies were 0.5 eV off for Schottky and Frenkel pairs, nearly all in halides, and a like calculation of neutral oxygen vacancies was 0.8 eV off. All those tests but the oxygen vacancies' had VASP's energies for the supercells, and not our DFT code's. The cells weren't relaxed again in our DFT code, which would usually change the energies only slightly."}, "notes": ["Charges from +2 to −2 were calculated, in a supercell of 48 atoms whose images lie 9.5 Å apart. There, at one mean-value k-point, away from Γ, VASP relaxed 13 defect structures with PBEsol, and then, with r²SCAN, the best at each charge that the defect held. A relaxation stops, often at its first step in the second functional, once it is predicted to gain under 4 meV more in the first or 8 meV in the second, and that gain is counted. One that runs out of steps may have up to 50 meV left. The size correction (after Kumagai and Oba) uses a static permittivity of 24 to 26 by axis, from our DFT code's perturbation theory with r²SCAN. That functional gives this crystal a direct gap of only 0.20 eV, so the permittivity is a rough one, from a coarse k-mesh that avoids the points of high symmetry.", "The 4f electrons of Ho are held in the core, so any band edge, level or trapping that they would bring is left out.", "O₂ is taken as no richer than at 1000 K and 1 bar, and all else is at 0 K.", "An electron that might trap itself beside it wasn't sought. Only the nearest neighbours are listed, so longer bonds may be left out.", "The remaining notes are on the crystal's structure and ground state.", "With spin–orbit coupling a gap in r²SCAN is usually too narrow, so it needn't be nearer the real one than the gap without."], "caution": "The crystal's structure or ground state is in some doubt; see the notes after the results.", "values": {"host_band_gap_eV": 0.58, "stable_charges": [0], "transition_levels": [], "formation_energy_with_fermi_level_at_valence_band_top_eV": {"0": 0.25}, "formation_energy_with_fermi_level_in_mid_gap_eV": 0.25, "growth_for_these_energies": {"favours_the_defect": "most", "chemical_potentials_from_elements_at_0_K_eV": {"Ho": -2.97, "La": -3.02}, "in_equilibrium_with": ["solid ZnSb₂ (structure by analogy)", "solid Ho₂O₃ from the Materials Project", "solid LaZn₁₃ from the Materials Project", "solid La₂ZnSb₄ from the Materials Project"]}}, "structure": {"origin_choice": 2, "cell": {"a": 4.228, "c": 9.602}, "sites": [["La", "2c", 0.25, 0.25, 0.3796], ["Zn", "2a", 0.75, 0.25, 0], ["Sb", "2c", 0.25, 0.25, 0.8226], ["O", "2b", 0.75, 0.25, 0.5]], "relaxed_in": "r²SCAN", "starting_structure": "a calculated one from the Materials Project"}, "ground_state": {"method": "r²SCAN", "program": "our DFT code", "energy_above_hull_meV_per_atom": 0, "magnetic_order": "none"}, "notes_on_the_results": {"notes": ["Aligned by the mean electrostatic potential, HSE06's valence-band top lies 0.17 eV below r²SCAN's, and its conduction-band bottom 0.23 eV above r²SCAN's, whose gap is 0.19 eV with the supercell's settings. Spin–orbit coupling is left out, and may narrow that gap by up to a few tenths of an eV. Unless it is said below, a deep level stays put while those edges move, so its depth changes by that edge's shift.", "The formation energies and levels are from single points in our DFT code with r²SCAN, at the same k-point, on the structures that VASP relaxed: the perfect cell's and the defect's at a charge of 0. The elements' energies are our DFT code's too, as the chemical potentials are. The structures, the spins and the orbitals that decide which states count are VASP's. So are r²SCAN's own gap and band edges above. Our DFT code holds the 4f electrons of Ho in the core too, with an f projector that was set by agreement with VASP.", "The defect is neutral at every Fermi level, with no level in the gap.", "At a charge of 0, it has 4 O at 2.25 Å, where La had 4 O at 2.41 Å.", "The remaining notes are on the crystal's structure and ground state.", "In r²SCAN, a gap as narrow as this crystal's is often half the real one, or less."]}, "run_times": {"this_property": ["Our DFT code, r²SCAN single point (8 atoms, 64 k-points): 8 s on 4 vCPUs (Intel Xeon).", "Our DFT code, HSE06 single point (8 atoms, 147 k-points): 2.0 min on 16 vCPUs (Intel Xeon).", "Our DFT code, HSE06 single point with band energies, 5 runs (8 atoms, 147 k-points): from 2.5 min (bands at 5 k-points) to 4.9 min (bands at 9 k-points) on 16 vCPUs (Intel Xeon), summing to 19 min.", "Our DFT code, r²SCAN single point with band energies (8 atoms, 147 k-points, bands at 4 k-points): 11 s on 4 vCPUs (Intel Xeon).", "Our DFT code, r²SCAN DFPT permittivity and Born charges with their ground state (8 atoms, 75 k-points): 5.6 min on 4 vCPUs (Intel Xeon).", "Our DFT code, r²SCAN DFPT Γ-point phonons with their ground state (8 atoms, 75 k-points): 6.2 min on 16 vCPUs (Intel Xeon).", "pydefect, finite-size charge corrections, 11 runs: 2 to 3 s each on 4 vCPUs, summing to 23 s.", "Our DFT code, r²SCAN single point (48 atoms, 1 k-point): 9 s on 16 vCPUs (Intel Xeon).", "Our DFT code, r²SCAN single point (48 atoms, 1 k-point): 41 s on 4 vCPUs (Intel Xeon).", "Its runs, timed or not, include those on the perfect crystal, and any on an element, but not those behind its hull of competing phases."]}}